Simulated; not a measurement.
{"formula": "CaMg2", "space_group": "I4/mmm", "property": "relaxed structure and formation energy", "method": {"name": "r²SCAN", "program": "dft", "known_error": "On alloys and other crystals with few anions or none in our tests, it missed measured formation enthalpies by 0.05 eV per atom and volumes by 1.5% on average. Its competing phases and elements may have used any of our builds. Put on one zero, their energies agreed within 0.13 meV per atom in nine of ten, but about one magnetic run in fifty ended in another state."}, "notes": ["The hull is built from a list of measured and predicted phases of these elements, in the same method. Most of those were relaxed by a learned potential and then loosely by DFT, which in a few left the potential's cell as it was.", "The states at the Fermi level are averaged over about 0.1 eV.", "The formation energy is relative to fcc Ca and hcp Mg."], "caution": "Some of these results are doubtful; see the notes after them.", "values": {"formation_energy_eV_per_atom": -0.056, "energy_above_hull_meV_per_atom": 75, "cohesive_energy_eV_per_atom": 1.89, "band_gap_eV": 0.0, "states_at_fermi_level_per_eV_per_atom": 0.46, "unenhanced_sommerfeld_coefficient_mJ_per_K2_per_mol_of_atoms": 1.09, "density_g_per_cm3": 1.75, "volume_Å3_per_atom": 28.13, "magnetic_order": "none", "dimensions_of_bonding": 3, "is_polar": false, "nearest_neighbours_Å": {"Mg–Mg": 3.09, "Ca–Mg": 3.46}, "neighbours": {"Ca": "10 Mg (8 at 3.46 and 2 at 3.90 Å) and 4 Ca at 3.70 Å", "Mg": "8 Mg (4 at 3.09 and 4 at 3.70 Å) and 5 Ca (4 at 3.46 and 1 at 3.90 Å)"}, "lowest_mixture_of_other_formulas": [{"formula": "Ca6Mg23", "space_group": "Fm-3m", "share_of_atoms": 0.569, "formation_energy_eV_per_atom": -0.075, "structure_is_by_analogy": true}, {"formula": "CaMg", "space_group": "Pm-3m", "share_of_atoms": 0.431, "formation_energy_eV_per_atom": -0.081, "structure_is_from": "the Materials Project"}], "energy_above_that_mixture_meV_per_atom": 21}, "measured": ["Measured on CaMg2 (P63/mmc): formation enthalpy -39.42 kJ/mol (acid solution calorimetry).", "Measured on CaMg2 (Laves phase, P63/mmc): formation enthalpy -40.2 kJ/mol (298 K, Sn solution calorimetry).", "Measured on CaMg2 (P63/mmc): volume 28.62 Å³/atom (diffraction).", "Measured on CaMg2 (P63/mmc): volume 28.74 Å³/atom (293 K, diffraction)."], "structure": {"cell": {"a": 3.699, "c": 12.333}, "sites": [["Ca", "2a", 0, 0, 0], ["Mg", "4e", 0, 0, 0.3163]], "relaxed_in": "r²SCAN", "before_relaxation": {"source": "a calculated one from the Materials Project", "space_group": "C2/m", "cell": {"a": 13.129, "b": 3.484, "c": 7.69, "beta": 105.68}, "sites": [["Ca", "4i", 0.0219, 0, 0.2798], ["Mg", "4i", 0.3013, 0, 0.3636], ["Mg", "4i", 0.3401, 0, 0.9622]]}}, "notes_on_the_results": {"notes": ["DFT reaches this structure both by itself and after a learned potential has taken the relaxation's first steps. No distortion of lower symmetry was looked for, except any that an order of spins or orbitals brings, so the crystal may be unstable against one.", "The crystal's relaxation began in space group C2/m with 6 atoms in the primitive cell, and ended within 0.03 Å of the higher symmetry of space group I4/mmm.", "The crystal lies 75 meV per atom above another structure of this formula, a measured one (COD 4313238) in space group P6_3/mmc. That structure has a formation energy of −0.131 eV per atom and 28.4 Å³ per atom, and is listed with 12 atoms in its primitive cell. On its own mesh of k-points, that structure's gap is zero in r²SCAN.", "No lower state came from starting with parallel or opposed spins."]}, "run_times": {"relaxation_and_ground_state": ["The learned potential PET-MAD, first guess at the structure, which DFT may not use (6 atoms): 12 s on 4 vCPUs (AMD EPYC).", "r²SCAN single point, 18 runs: from 7 s (3 atoms, 392 k-points, light settings) to 37 s (6 atoms, 200 k-points, spin-polarised, light settings) on 4 vCPUs (Intel Xeon), summing to 4.2 min.", "r²SCAN single point, 4 runs (12 atoms, spin-polarised, light settings): from 5 s to 15 s (both of those: 120 k-points) on 16 vCPUs, summing to 39 s.", "r²SCAN relaxation, 6 runs: from 6 s (6 atoms, 225 k-points, 2 steps) to 16 s (6 atoms, 240 k-points, 9 steps) on 16 vCPUs, summing to 61 s.", "r²SCAN relaxation, 3 runs: from 10 s (6 atoms, 96 k-points, 2 steps) to 20 s (6 atoms, 96 k-points, 5 steps) on 4 vCPUs (Intel Xeon), summing to 48 s.", "r²SCAN single point with band energies (3 atoms, 512 k-points, bands at 420 k-points): 14 s on 4 vCPUs (Intel Xeon).", "Together these used 49 vCPU-minutes."]}}